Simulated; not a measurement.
{"formula": "GaV2O4", "space_group": "I4_1/amd", "property": "electric field gradients and quadrupole couplings", "method": {"name": "r²SCAN+U (U = 1 eV on V)", "program": "dft", "known_error": "In our tests on 74 crystals, none a known magnet or with a U, 83 quadrupole couplings lay typically 10% from the measured ones, but small ones can be far off, and in four salts with nearly degenerate d orbitals Fe's Mössbauer splittings were mostly 1.6 to 3 times too large."}, "notes": ["The gradients are for atoms at rest. Vzz is the tensor's principal value of largest size. A coupling is the size of eQVzz/h, for the isotope's tabulated quadrupole moment Q (Stone, IAEA, INDC(NDS)-0833, 2021).", "The gradients are those of the magnetic state, whose order, uneven filling of the orbitals or slight distortion can give a site a gradient or an asymmetry that the structure's symmetry forbids. Where it makes a site's atoms differ, the largest is given. An NQR line leaves out the hyperfine field of that order, which would split it.", "The remaining notes are on the crystal's structure and ground state.", "r²SCAN+U can choose the wrong magnetic order, or give one to a crystal that really has none."], "caution": "Some of these results are doubtful; see the notes after them.", "structure": {"origin_choice": 2, "cell": {"a": 5.874, "c": 8.524}, "sites": [["Ga", "4a", 0, 0.75, 0.125], ["V", "8d", 0, 0, 0.5], ["O", "16h", 0, 0.0049, 0.2541]], "relaxed_in": "r²SCAN+U (U = 1 eV on V)", "starting_structure": "a calculated one from the Open Quantum Materials Database"}, "values": {"sites": {"Ga": {"Vzz_1e21_V_per_m2": -0.7, "asymmetry": 0.02, "Vzz_axis": "along c", "isotope": "69Ga", "quadrupole_coupling_size_MHz": 2.9, "highest_NQR_line_MHz": 1.45}, "V": {"Vzz_1e21_V_per_m2": -4.32, "asymmetry": 0.59, "isotope": "51V", "quadrupole_coupling_size_MHz": 5.43, "highest_NQR_line_MHz": 1.12}, "O": {"Vzz_1e21_V_per_m2": 6.04, "asymmetry": 0.1, "isotope": "17O", "quadrupole_coupling_size_MHz": 3.74, "highest_NQR_line_MHz": 1.12}}}, "ground_state": {"method": "r²SCAN+U", "program": "dft", "energy_above_hull_meV_per_atom": 0, "magnetic_order": "antiferromagnetic"}, "notes_on_the_results": {"notes": ["By Löwdin's projections, Ga's p orbital along the axis of Vzz holds 0.43 electrons, and the two across it 0.43 each on average. These counts move charge from anions to cations, so they compare only between sites with like neighbours, and to about 0.03 electron. In our tests an imbalance of under 0.2 electron followed the gradient poorly.", "At V and O, a coarser mesh of k-points may change the gradient by up to a quarter, or by 0.04 × 10²¹ V/m² where it is small.", "The remaining notes are on the crystal's structure and ground state.", "The electrons with a U may settle in several states, and this is the lowest that a search found in this cell.", "The crystal comes out as a metal with its U, which suits insulators: a U favours moments, and an order of charges or orbitals that would open a gap can be missed."]}, "run_times": {"this_property": ["r²SCAN+U single point with electric field gradients, 2 runs (14 atoms, spin-polarised): 42 s (11×11×11 k-mesh) and 45 s (600 k-points) on 16 vCPUs (AMD EPYC).", "r²SCAN+U single point (14 atoms, 600 k-points, spin-polarised): 51 s on 16 vCPUs (AMD EPYC).", "Together these used 37 vCPU-minutes."]}}